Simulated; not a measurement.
{"formula": "ZrTi2S", "space_group": "Pnma", "property": "Bader charges", "method": {"name": "r²SCAN, with Bader's analysis of the density", "program": "our DFT code", "known_error": "In our tests on over 100 crystals, our DFT code's and VASP's mean charges of an element differed by 0.01 e in the median, and by about 0.3 e at most, in perchlorates, where our DFT code's match a calculation with all the electrons."}, "notes": ["A Bader charge is not an oxidation state: in a salt it's usually smaller, and in an alloy it also counts how the atoms share the space.", "Our own script averages the atoms' charges, and gives any maximum of the density on a bond between two like atoms of a non-metal or metalloid to those atoms.", "Electrons between the atoms, as in an electride, count as an atom's unless the density has a maximum there."], "caution": "The crystal's structure or ground state is in some doubt; see the notes after the results.", "values": {"mean_charges_e": {"Zr": 0.79, "Ti": 0.54, "S": -1.86}, "mean_basin_volumes_Å3": {"Zr": 17.6, "Ti": 14.3, "S": 19.4}}, "structure": {"cell": {"a": 6.543, "b": 7.675, "c": 5.222}, "sites": [["Zr", "4c", 0.021, 0.25, 0.1145], ["Ti", "8d", 0.1843, 0.047, 0.6254], ["S", "4c", 0.3886, 0.25, 0.9005]], "relaxed_in": "r²SCAN", "starting_structure": "a calculated one from the Open Quantum Materials Database"}, "ground_state": {"method": "r²SCAN", "program": "our DFT code", "energy_above_hull_meV_per_atom": 24, "magnetic_order": "none"}, "notes_on_the_results": {"notes": ["The remaining notes are on the crystal's structure and ground state.", "The crystal lies 24 meV per atom above another structure of this formula, one from Alexandria in space group Cmcm."]}, "run_times": {"this_property": ["Our DFT code, r²SCAN single point with Bader charges (16 atoms, 350 k-points): 17 s on 16 vCPUs (Intel Xeon)."]}}